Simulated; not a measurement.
{"formula": "Hg3CrO5", "space_group": "Pca2_1", "property": "Bader charges", "method": {"name": "r²SCAN+U (U = 1 eV on Cr), with Bader's analysis of the density", "program": "our DFT code", "known_error": "In our tests on over 100 crystals, our DFT code's and VASP's mean charges of an element differed by 0.01 e in the median, and by about 0.3 e at most, in perchlorates, where our DFT code's match a calculation with all the electrons."}, "notes": ["Sites are numbered by element in the order of the structure's list, and are given only where an element's atoms differ by 0.05 e or more.", "A Bader charge is not an oxidation state: in a salt it's usually smaller, and in an alloy it also counts how the atoms share the space.", "Our own script averages the atoms' charges, and gives any maximum of the density on a bond between two like atoms of a non-metal or metalloid to those atoms.", "The values leave out spin–orbit coupling.", "The remaining notes are on the crystal's structure and ground state.", "In our tests on oxides, the gap in r²SCAN with a U missed measured ones by 0.5 eV on average, and was about as often too wide as too narrow."], "structure": {"cell": {"a": 11.522, "b": 9.437, "c": 10.45}, "sites": [["Hg", "4a", 0.09, 0.2495, 0], ["Hg", "4a", 0.0866, 0.5792, 0.1752], ["Hg", "4a", 0.0886, 0.6673, 0.8417], ["Hg", "4a", 0.136, 0.8418, 0.1538], ["Hg", "4a", 0.1172, 0.9367, 0.8154], ["Hg", "4a", 0.2443, 0.267, 0.251], ["Cr", "4a", 0.1347, 0.0552, 0.5003], ["Cr", "4a", 0.1465, 0.5524, 0.5028], ["O", "4a", 0.0176, 0.9929, 0.5732], ["O", "4a", 0.0278, 0.5117, 0.4156], ["O", "4a", 0.0925, 0.3449, 0.1776], ["O", "4a", 0.1104, 0.1679, 0.82], ["O", "4a", 0.1246, 0.2255, 0.4917], ["O", "4a", 0.1341, 0.493, 0.6517], ["O", "4a", 0.1449, -0.0061, 0.354], ["O", "4a", 0.1534, 0.7223, 0.5091], ["O", "4a", 0.2339, 0.4937, 0.9337], ["O", "4a", 0.2448, 0.0213, 0.0865]], "relaxed_in": "r²SCAN+U (U = 1 eV on Cr)", "starting_structure": "a calculated one from the Materials Project"}, "values": {"mean_charges_e": {"Hg": 0.81, "Cr": 2.17, "O": -0.92}, "charges_of_unlike_sites_e": {"Hg1": 1.08, "Hg2": 0.64, "Hg3": 0.72, "Hg4": 0.7, "Hg5": 0.63, "Hg6": 1.07, "O1": -0.93, "O2": -0.98, "O3": -0.93, "O4": -0.92, "O5": -0.85, "O6": -0.93, "O7": -0.91, "O8": -0.83, "O9": -0.92, "O10": -0.98}, "mean_basin_volumes_Å3": {"Hg": 22.0, "Cr": 6.9, "O": 13.8}}, "ground_state": {"method": "r²SCAN+U", "program": "our DFT code", "energy_above_hull_meV_per_atom": 5, "magnetic_order": "none"}, "run_times": {"this_property": ["Our DFT code, r²SCAN+U single point with Bader charges (72 atoms, 36 k-points): 5.4 min on 16 vCPUs (Intel Xeon)."]}}